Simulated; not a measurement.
{"material": "amorphous Si₃₉La₃₁Zr₃₀ oxide", "nominal_atomic_percent": {"La": 10.9, "O": 64.85, "Si": 13.71, "Zr": 10.54}, "how_its_cells_were_made": "The learned potential PET-MAD-S 1.6 cooled 6 melts of about 100 atoms (starting temperature 3800 to 4400 K) at 84 to 97 K/ps, with its pressure corrected to DFT's, to 45% of their starting temperature, and then to 300 K in a few ps. VASP, in r²SCAN+rVV10 without spin, then relaxed each glass's atoms and volume at 0 K. Springs kept the hot anions from pairing. So fast a quench leaves more disorder than a real glass has, and the composition may really crystallise or unmix.", "cells": 6, "density": {"method": "The volume that VASP's r²SCAN+rVV10 gave after the learned potential's quench.", "known_error": "It was 4% from the measured density (root mean square) in 45 oxide glasses and dense films.", "g_per_cm3": 4.63}, "thermal_conductivity": {"method": "Calculated by the harmonic theory of Allen and Feldman, in r²SCAN+rVV10 without spin, by our plane-wave PAW DFT code. That relaxed each cell's atoms again at its volume, to 0.003 eV/Å, and found its force constants by perturbation theory, at 500 eV and Γ. They were interpolated to 4×4×4 wavevectors, with the long-ranged forces of the Born charges. A mode's diffusivity sums its couplings to the others by the heat flux, and we gave that sum's delta function a Gaussian's standard deviation of 1.1 to 1.2 meV, which is four spacings of the lower half of the modes. The modes have Bose–Einstein statistics, and the structure is frozen at every temperature. Anharmonicity, the long free paths of sound waves, any electrons' heat and a film's interfaces are left out.", "known_error": "It usually reads low, and it failed its check on films. For about 55 bulk oxide glasses at room temperature, it gave a median 0.8 of the measured value, and 0.65 to 1.1 for eight in ten. About a quarter of those were measured as diffusivities, which we multiplied by our own heat capacities. For 19 oxide and nitride films the median was 0.8 too, but that range was 0.5 to 1.6, and it predicted the changes between one laboratory's films no better than assuming none. In–Zn and In–Ga–Zn oxides read 0.45 to 0.75, and no oxide of Hf or Zr could be checked. Other temperatures are nearly unchecked, and the cold values can be much lower still, as Si₃N₄'s was at 100 K.", "numerical_tests": "In tests on three to fourteen oxide cells each, other k-points, a higher cutoff or HSE06 moved the value at 300 K by under 2%. Twice the atoms moved Al₂O₃'s by 2%, and SiO₂'s by −1 ± 8%. VASP's force constants, with our own sum, agreed within 3% in two cells.", "cautions": ["Some of these results are doubtful; see the notes after them."], "at_300_k_w_per_m_k": 0.681, "its_standard_error_over_the_cells": 0.01, "by_cell_at_300_k_w_per_m_k": {"1": 0.692, "2": 0.661, "3": 0.738, "4": 0.654, "5": 0.695, "6": 0.643}, "thermal_diffusivity_at_300_k_mm2_per_s": 0.323, "by_temperature_w_per_m_k": {"100 K": 0.366, "150 K": 0.49, "200 K": 0.576, "250 K": 0.637, "300 K": 0.681, "400 K": 0.738, "500 K": 0.771, "600 K": 0.792}, "notes_on_the_results": {"cautions": ["In cells 1 and 3, some interpolated modes away from Γ are imaginary, and are left out."]}}, "minimum_thermal_conductivity": {"method": "Cahill and Pohl's formula, for comparison, with the speeds of sound from Voigt's averages of VASP's r²SCAN+rVV10 elastic constants. For those a learned potential proposed how the ions follow a strain.", "known_error": "For about 75 oxides and nitrides, the value at 300 K was a median 1.0 times the measured one, and 0.7 to 1.6 for eight in ten. Such cells' Young's moduli average about a fifth under the measured ones, so the speeds are probably a tenth low.", "longitudinal_and_transverse_speeds_km_per_s": [5.03, 2.64], "at_300_k_w_per_m_k": 0.89, "at_high_temperature_w_per_m_k": 0.99}, "thermodynamics": {"method": "Our harmonic sums over the same r²SCAN+rVV10 modes of our DFT code, at constant volume.", "known_error": "They weren't checked against measurements. They leave out anharmonicity, expansion, the glass transition and the configurational entropy.", "heat_capacity_j_per_g_k": {"100 K": 0.195, "150 K": 0.288, "200 K": 0.359, "250 K": 0.414, "300 K": 0.456, "400 K": 0.514, "500 K": 0.55, "600 K": 0.574}, "vibrational_entropy_at_300_k_j_per_k_and_mole_of_atoms": 19.1, "zero_point_energy_mev_per_atom": 77.6}, "vibrations": {"method": "Our sums over the same harmonic r²SCAN+rVV10 modes and Allen–Feldman diffusivities of our DFT code, with the cells pooled. A participation ratio is 1 where all atoms share a mode's energy equally.", "known_error": "They weren't checked against measurements. In four cells of various glasses, VASP's wavenumbers agreed within about 5 cm⁻¹ (root mean square). So small a cell describes the lowest band poorly, and overstates a localised mode's participation ratio.", "columns": ["per cent of the modes", "their mean diffusivity in mm²/s", "per cent of the conductivity at 300 K", "their mean participation ratio at Γ", "per cent of the infrared intensity at Γ, by the Born charges of every cell"], "by_wavenumber_per_cm": {"0 to 100": [9.5, 0.567, 23.2, 0.21, 1.1], "100 to 200": [17.8, 0.381, 28.3, 0.36, 6.9], "200 to 300": [16.2, 0.288, 18.0, 0.4, 11.0], "300 to 400": [13.0, 0.256, 11.6, 0.35, 13.2], "400 to 500": [11.8, 0.247, 8.7, 0.35, 14.1], "500 to 600": [9.3, 0.26, 6.1, 0.33, 10.2], "600 to 700": [4.0, 0.18, 1.5, 0.16, 4.7], "700 to 800": [2.9, 0.075, 0.4, 0.11, 3.6], "800 to 900": [4.9, 0.087, 0.5, 0.1, 11.2], "900 to 1000": [6.4, 0.161, 1.0, 0.13, 14.3], "1000 to 1100": [3.9, 0.189, 0.6, 0.1, 8.8], "1100 to 1200": [0.4, 0.114, 0.0, 0.04, 0.9]}}, "dielectric_response": {"method": "Perturbation theory in r²SCAN+rVV10 by our DFT code, on a shifted 2×2×2 mesh, with the ions' part from the harmonic modes at Γ. One soft mode can dominate that part in a cell, so these are medians over every cell.", "known_error": "These weren't themselves checked against measurements. In 356 oxide cells both constants were a median 2% above those of a method in VASP, whose static constant erred by about 25% against measured oxides. That one was 1.6 to 1.8 times too high for five of nine films with much La or Zr, and only 0.4 to 0.6 of the four highest measured constants, those of Nb₂O₅, SrTa₂O₆, LaLuO₃ and a bismuth borate.", "electronic_dielectric_constant": 3.52, "static_dielectric_constant": 15.4, "mean_born_charges_e": {"La": 4.13, "O": -2.17, "Si": 3.32, "Zr": 4.78}}, "run_times": ["r²SCAN+rVV10 relaxation, perturbation theory with a field and Allen–Feldman sums in our DFT code, 6 runs (97 to 102 atoms): 513 to 640 s each on 16 vCPUs (AMD EPYC)."]}